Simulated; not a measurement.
{"formula": "C3H3KO3", "space_group": "P2_1/c", "property": "electronic permittivity and Born charges", "method": {"name": "HSE06 perturbation theory, with the ions held, on the structure from r²SCAN+rVV10", "program": "dft", "known_error": "In our tests of HSE06 on 19 crystals without moments, the electronic permittivity was typically 2% from the measured one, and at worst 35% too low, but no tested crystal was molecular or hydrogen-bonded."}, "notes": ["The indices and the reflectance, at normal incidence, hold well below the gap and above the vibrations, and the polarisability is by Clausius and Mossotti's relation. A single permittivity is a mean over directions, and the single index and the reflectance follow from the mean electronic permittivity. The principal indices are listed lowest first, and the birefringence is their spread.", "Tensors have x along a and y in the plane of a and b, and a Born tensor is that of the atom at its site's listed position, with a row for each direction of the field. An element's sites are numbered in the structure's order.", "The structure's stability wasn't tested in HSE06.", "The remaining notes are on the crystal's structure and ground state.", "The gap in r²SCAN+rVV10 is typically 20 to 30% too narrow, by our tests."], "values": {"electronic_permittivity": 2.16, "refractive_index": 1.47, "principal_refractive_indices": [1.399, 1.487, 1.521], "birefringence": 0.122, "reflectance_below_the_gap": 0.036, "electronic_polarisability_Å3_per_formula_unit": 8.02, "electronic_permittivity_tensor": [[2.02, 0, 0.11], [0, 2.31, 0], [0.11, 0, 2.15]], "born_charges_e": [{"site": "K", "mean": 1.21, "tensor": [[1.15, 0.05, -0.02], [0.03, 1.36, -0.03], [0.01, -0.09, 1.13]]}, {"site": "H1", "mean": 0.09, "tensor": [[0.12, -0.02, -0.01], [0.01, 0.08, 0.05], [-0.02, 0.02, 0.05]]}, {"site": "H2", "mean": 0.09, "tensor": [[0.12, -0.06, 0.04], [-0.09, 0.07, 0.06], [-0.01, 0.06, 0.06]]}, {"site": "H3", "mean": 0.09, "tensor": [[0.01, 0, 0], [-0.01, 0.14, 0.06], [0, 0, 0.11]]}, {"site": "C1", "mean": 0.95, "tensor": [[0.75, 0.54, 0.08], [0.51, 1.15, -0.24], [0.14, -0.22, 0.94]]}, {"site": "C2", "mean": -0.27, "tensor": [[-0.13, 0.12, 0.05], [0.12, -0.36, -0.29], [0.05, -0.25, -0.33]]}, {"site": "C3", "mean": 1.41, "tensor": [[0.55, -0.09, 0.39], [-0.17, 2.5, 0.31], [0.4, 0.26, 1.17]]}, {"site": "O1", "mean": -0.98, "tensor": [[-0.9, 0.47, -0.14], [0.47, -1.19, 0.06], [-0.18, 0.05, -0.85]]}, {"site": "O2", "mean": -1.29, "tensor": [[-0.87, -0.2, -0.21], [-0.37, -2.01, -0.44], [-0.15, -0.05, -0.99]]}, {"site": "O3", "mean": -1.29, "tensor": [[-0.82, 0.07, -0.19], [0.15, -1.74, 0.7], [-0.24, 0.4, -1.31]]}]}, "structure": {"cell": {"a": 3.891, "b": 5.828, "c": 21.342, "beta": 95.84}, "sites": [["K", "4e", 0.1712, 0.1291, 0.1934], ["H", "4e", 0.2241, 0.709, 0.0012], ["H", "4e", 0.3224, 0.5789, 0.5617], ["H", "4e", 0.342, 0.2292, 0.9678], ["C", "4e", 0.3772, 0.5738, 0.093], ["C", "4e", 0.391, 0.7463, 0.5435], ["C", "4e", 0.4012, 0.114, 0.343], ["O", "4e", 0.2009, 0.0984, 0.5855], ["O", "4e", 0.3165, 0.1825, 0.8302], ["O", "4e", 0.3326, 0.5594, 0.8095]], "relaxed_in": "r²SCAN+rVV10", "starting_structure": "a measured one from the Crystallography Open Database"}, "ground_state": {"method": "r²SCAN+rVV10", "program": "dft", "energy_above_hull_meV_per_atom": 174, "magnetic_order": "none"}, "notes_on_the_results": {"notes": ["Light that passes straight through the layers has indices of 1.418 and 1.521, which differ by 0.103.", "The remaining notes are on the crystal's structure and ground state.", "Its volume ends 6% smaller than in the measured structure from which it began. The calculation leaves out thermal and zero-point expansion."]}, "run_times": {"this_property": ["HSE06 single point (40 atoms, 15 k-points): 20 s on 16 vCPUs (Intel Xeon).", "HSE06 DFPT permittivity and Born charges with their ground state (40 atoms, 15 k-points, further k-points of its own for the field's response): 49 s on 32 vCPUs (AMD EPYC).", "Together these used 31 vCPU-minutes."]}}